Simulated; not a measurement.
{"step": "Al(CH3CH(CH2)CH3)2(CH3)* → Al(CH3CH(CH2)CH3)(CH3)* + CH3CH(CH2)CH3*", "abbreviations": {"CH3CH(CH2)CH3": "isobutyl, C4H9"}, "face": "γ-TiAl(110)", "about": "Part of a network of reactions for the thermal atomic layer deposition of TiAl on itself. The slab was cut from the crystal at rev-vdW-DF2's lattice (a = 2.808, c = 4.064 Å), and is 8.4 Å thick, with its lowest 57% of atoms held and Al outermost. Its indices are those of the usual four-atom cell, whose a is √2 times that one. In rev-vdW-DF2 it had the lowest surface energy, by only 1 to 3%, of 8 endings of 5 low-index faces that aren't polar, each in its smallest cell, at chemical potentials midway between those of the film's equilibria with its two neighbouring solids. In rev-vdW-DF2's tests of this slab with Cl, CO and an adatom, a finer k-mesh than the energies' moved an energy of adsorption by up to 0.02 eV (1.3%), a wider cell (where the site was the same) by 0.02 eV (1.4%), and more held layers by 0.09 eV (6.0%), where the percentages are of those energies' mean size. The film is taken to be this form of the crystal, though it may grow in another, or be amorphous. The clean slab has no moment in rev-vdW-DF2, but r²SCAN+rVV10 has a magnetic state that is 5 meV an atom lower, which isn't used.", "method": "Plane-wave PAW DFT in our DFT code. rev-vdW-DF2 made the structures and vibrations, from starts that learned potentials proposed, and r²SCAN+rVV10, optB88-vdW and RPBE are single points on those structures. optB88-vdW is close kin to rev-vdW-DF2, so their agreement shows little, and RPBE has no dispersion, so it binds large fragments too weakly. A star marks what is adsorbed. Each fragment is alone in its cell on a clean face, where a film that grows is crowded and rough. Energies are electronic, with no zero-point energy unless they say so. The slab is Al64Ti48, with its lowest 64 atoms held, in a cell of 1.83 nm² by 27.5 Å, with a dipole correction. Its k-mesh is 2×2 shifted for structures and 2×2 shifted for energies, which are extrapolated from a Gaussian smearing of 0.2 eV. Each energy had a search for lower electronic states. rev-vdW-DF2's also tested for a magnet, and the other methods have spin only where it found one. Wavenumbers are with the slab held still, so by the reduced mass the stretch of a bond to one of its atoms is too low, by up to about half where that atom is much the lighter. Reactants and products are each at their lowest found, and apart, from runs that aren't among those timed here. Free molecules and solids were relaxed in rev-vdW-DF2 too, in cells and meshes of their own, and each method has one cutoff for them and the slab. Atoms count as bonded within 1.22 times the sum of their covalent radii plus 0.1 Å, and hollows of different stacking aren't told apart.", "search": "The learned potential PET-MAD began 18 scans and 40 guesses with the bonds half made, and refined the lowest, which it also tried at 24 other places. Another learned potential climbed from 32 copies of the lowest tops. DFT tried 2 of the lowest paths, and a lower one may exist. Moves between sites and conformers are taken to be faster than the step. One calculator jumped between all these structures, which is the likely cause of any warning on its trajectory's energy.", "known_errors": ["Against 15 barriers of small molecules on Ru, Rh, Ir and NiAl, derived from measurements (three are those of functionals that match molecular beams, one of them RPBE), the mean absolute error was 0.41 eV (46% of the mean size) in rev-vdW-DF2, 0.50 (55%) in r²SCAN+rVV10, 0.35 (39%) in optB88-vdW and 0.16 (18%) in RPBE. On average rev-vdW-DF2 put the 7 from the gas 0.56 eV (77%) too low, the 5 splittings on the surface 0.29 eV (31%) too low and the 3 recombinations 0.28 eV (22%) too high. In rev-vdW-DF2, 29 differences between them of over 0.2 eV (0.87 on average) were 58% off, and 86% had the right sign. So rev-vdW-DF2 missed our pass mark (0.2 eV and 25%, with differences under 50% off and 85% right in sign). RPBE met it. Trends between faces are barely tested. No measured case had a halogen, a precursor or a large ligand, or was on Mo or a silicide.", "In all 26 whole reactions that were checked against tabulated enthalpies (of metal halides, carbonyls and RuO₄), all four methods put the way from the gaseous precursor to the film too far uphill, by a mean 1.6 to 1.9 eV a molecule (47% to 57% of the mean size). Their spread doesn't show this error, and how it's shared among the steps is unknown.", "A random 162 steps were searched again on PET-MAD alone, about three times as hard and from another seed. In rev-vdW-DF2 its top was over 0.1 eV lower (about 14% of a typical barrier) in 24, and that much higher in 11. Only 10 of the lower ones were converged saddles that lead to the products, and those were at most 0.5 eV lower.", "As a test of the program alone, VASP made r²SCAN+rVV10 single points on the same structures for 1099 steps of smaller fragments without spin. Its barriers differed from our DFT code's by a mean 0.004 eV (0.6% of their mean size), and by at most 0.03."], "outcome": "The top is a saddle that was converged on DFT's forces, with a negative curvature along its mode. DFT relaxations from its two sides gave the structures before and after it. Those could stop at 0.05 eV/Å, so either may be a shelf and no true minimum.", "top_above_the_reactants_eV": {"rev-vdW-DF2": 0.13, "r²SCAN+rVV10": 0.15, "optB88-vdW": 0.12, "RPBE": 0.03, "range": "0.12 eV, 112% of their mean size (0.03 eV without RPBE)"}, "top_above_the_free_molecule_eV": {"rev-vdW-DF2": -1.08, "r²SCAN+rVV10": -1.23, "optB88-vdW": -1.11, "RPBE": 0.29, "range": "1.52 eV, 164% of their mean size (0.15 eV without RPBE)", "signs": "differ, but only by RPBE's"}, "reaction_energy_eV": {"rev-vdW-DF2": -0.18, "r²SCAN+rVV10": -0.11, "optB88-vdW": -0.18, "RPBE": -0.5, "range": "0.39 eV, 161% of their mean size (0.07 eV without RPBE)", "signs": "agree"}, "rates": {"about": "By transition-state theory, at kT/h over the highest in free energy of the top and the two sides, with no tunnelling, diffusion or count of equivalent paths. Where two fragments meet, a constant is per site, and is to be multiplied by both coverages. The adsorbate's atoms vibrate harmonically on a rigid slab, with imaginary modes and those under 50 cm⁻¹ raised to that, which understates the entropy of what is loosely bound.", "°C": [200, 300, 400], "forward": {"rev-vdW-DF2_zero_point_change_to_the_top_eV": -0.02, "rev-vdW-DF2_prefactor_over_the_top_at_300_°C_per_s": "1.0e+13", "log10_rate_constant_per_s": {"rev-vdW-DF2": [11.8, 12.1, 12.2], "r²SCAN+rVV10": [11.5, 11.8, 12.0], "optB88-vdW": [11.9, 12.1, 12.3], "RPBE": [12.9, 13.0, 13.0], "range": [1.4, 1.2, 1.0], "range_without_RPBE": [0.4, 0.3, 0.3]}}, "backward": {"rev-vdW-DF2_zero_point_change_to_the_top_eV": 0.01, "rev-vdW-DF2_prefactor_over_the_top_at_300_°C_per_s": "1.2e+12", "log10_rate_constant_per_s": {"rev-vdW-DF2": [8.7, 9.3, 9.7], "r²SCAN+rVV10": [9.1, 9.7, 10.0], "optB88-vdW": [8.7, 9.3, 9.7], "RPBE": [6.4, 7.4, 8.1], "range": [2.7, 2.3, 1.9], "range_without_RPBE": [0.4, 0.4, 0.3]}}, "from_the_gas": {"about": "Of an ideal gas that is trapped at every collision, and then either leaves or takes this step, on 15 sites a nm².", "collisions_per_site_and_s_at_10_Pa": [6500.0, 5900.0, 5400.0], "log10_chance_per_collision": {"rev-vdW-DF2": [0.0, 0.0, 0.0], "r²SCAN+rVV10": [0.0, 0.0, 0.0], "optB88-vdW": [0.0, 0.0, 0.0], "RPBE": [-10.3, -9.6, -9.1], "range": [10.3, 9.6, 9.1], "range_without_RPBE": [0.0, 0.0, 0.0]}}}, "in_rev-vdW-DF2": {"apart": {"Al(CH3CH(CH2)CH3)2(CH3)*": "Al to 2 Al and 1 Ti; C to 1 Al (×2)", "Al(CH3CH(CH2)CH3)(CH3)*": "Al to 3 Al and 1 Ti; C to 1 Al", "CH3CH(CH2)CH3*": "C to 1 Al"}, "along_the_path": {"before": {"eV_against_the_top_on_the_structures_mesh": -0.09, "parting_Al1–C15_Å": 2.13, "bonded": "Al to 2 Al and 1 Ti; C to 1 Al (×2)"}, "top": {"eV_against_the_top_on_the_structures_mesh": 0.0, "parting_Al1–C15_Å": 2.63, "bonded": "Al to 3 Al and 1 Ti; C to 1 Al (×2)"}, "after": {"eV_against_the_top_on_the_structures_mesh": -0.09, "parting_Al1–C15_Å": 3.47, "bonded": "Al to 3 Al and 1 Ti; C to 1 Al (×2)"}}, "at_the_top": {"bonds_to_the_slab_Å": {"Al1–Al(s)": [2.59, 2.71, 3.07], "Al1–Ti(s)": [2.75], "C15–Al(s)": [2.14], "C28–Al(s)": [2.19]}, "own_bonds_Å": {"Al1–C2": 2.0, "C2–C5": 1.54, "C5–C7": 1.53, "C5–C11": 1.53, "C15–C18": 1.54, "C18–C20": 1.53, "C18–C24": 1.53, "Al1–C28": 2.24}, "bader_charge_e": -1.24, "bader_charges_e": {"Al1": 1.12, "C2": -0.65, "C5": 0.08, "C7": 0.03, "C11": 0.02, "C15": -0.71, "C18": 0.09, "C20": 0.01, "C24": 0.02, "C28": -0.88}, "work_function_eV": {"clean": 4.27, "with_it": 4.04}, "d_band_centre_of_the_bonded_atoms_when_clean_eV": 1.13, "largest_move_of_a_slab_atom_Å": 0.34, "wavenumbers_cm-1": "75i 28 40 44 50 60 83 96 104 134 157 167 172 194 226 231 245 246 254 275 277 349 361 376 384 386 423 497 515 537 609 618 654 802 804 891 901 926 932 942 944 974 992 1044 1050 1139 1147 1156 1165 1177 1180 1188 1280 1290 1291 1300 1344 1344 1352 1362 1368 1379 1385 1389 1427 1430 1433 1436 1446 1446 1449 1453 2695 2811 2868 2900 2909 2912 2913 2914 2921 2924 2925 2974 2976 2982 2986 2988 2993 2993 2998 2999 3014", "structure_Å": "Al1 0.00 0.00 1.51; C2 -0.83 -0.95 3.06; H3 -1.92 -0.74 2.98; H4 -0.51 -0.46 4.00; C5 -0.63 -2.46 3.20; H6 -0.86 -2.94 2.21; C7 -1.62 -3.09 4.19; H8 -2.66 -2.87 3.90; H9 -1.46 -2.69 5.20; H10 -1.50 -4.19 4.23; C11 0.81 -2.83 3.56; H12 0.92 -3.92 3.67; H13 1.11 -2.36 4.51; H14 1.52 -2.50 2.78; C15 -0.79 2.35 2.40; H16 -1.55 3.12 2.15; H17 -1.45 1.52 2.73; C18 -0.01 2.90 3.61; H19 0.55 2.07 4.08; C20 0.98 3.99 3.23; H21 1.52 4.36 4.12; H22 0.46 4.84 2.77; H23 1.73 3.62 2.50; C24 -0.99 3.41 4.68; H25 -0.46 3.75 5.58; H26 -1.71 2.63 4.97; H27 -1.57 4.27 4.28; C28 2.03 0.44 2.33; H29 1.44 0.72 3.21; H30 2.82 1.22 2.31; H31 2.52 -0.52 2.55; Ti(s) -0.31 -0.09 -1.23; Al(s) 2.08 0.74 0.16; Al(s) -0.26 2.43 0.32; Al(s) -0.43 -2.62 -0.03"}}, "notes": ["Whatever has over nine atoms other than H is in a wider cell than the rest. Each energy is taken against its own cell's clean slab.", "In RPBE the reactant lies above the free molecule at this structure, so that method's rates here mean little.", "No barrier was sought between the gas and its adsorbed state."], "run_times": ["a search for a fragment's poses with the learned potential PET-MAD (143 atoms): 1,677 s on 16 vCPUs (AMD EPYC).", "a search for a step's saddles with the learned potential PET-MAD (143 atoms): 2,438 s on 16 vCPUs (Intel Xeon).", "rev-vdW-DF2 search for a saddle and its ends in our DFT code, with the learned potential PET-MAD choosing the steps (143 atoms): 2,475 s on 16 vCPUs (Intel Xeon).", "rev-vdW-DF2 relaxation of a slab in our DFT code (112 atoms): 58 s on 16 vCPUs (AMD EPYC).", "rev-vdW-DF2 single point on a slab in our DFT code, with a search for lower electronic states, 3 runs (112 to 143 atoms): 32 to 1,136 s each on 16 vCPUs (AMD EPYC, Intel Xeon).", "r²SCAN+rVV10 single point on a slab in our DFT code, with a search for lower electronic states, 2 runs (112 to 143 atoms): 96 to 231 s each on 16 vCPUs (AMD EPYC).", "optB88-vdW single point on a slab in our DFT code, with a search for lower electronic states, 2 runs (112 to 143 atoms): 53 to 69 s each on 16 vCPUs (AMD EPYC, Intel Xeon).", "RPBE single point on a slab in our DFT code, with a search for lower electronic states, 2 runs (112 to 143 atoms): 35 to 42 s each on 16 vCPUs (AMD EPYC).", "searches for saddles and their ends with a learned potential, and not DFT (143 atoms): 21 s on one shared H100.", "rev-vdW-DF2 force constants of an adsorbate by finite differences in our DFT code, 6 runs (143 atoms): 748 to 2,885 s each on 16 vCPUs (AMD EPYC, Intel Xeon)."]}